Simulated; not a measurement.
{"formula": "BaAlNpO6", "space_group": "P312", "property": "effective masses", "method": {"name": "r²SCAN without spin–orbit coupling or phonons, as the bare bands' conductivity masses, averaged over each edge's carriers at 300 K", "program": "The DFT code and BoltzTraP2 26.3.1"}, "notes": ["A carrier's mass is the harmonic mean over directions.", "The distance to the next band is the least at one k-point, among the states within 0.1 eV of the edge.", "A density-of-states mass gives the effective density of states at 300 K, and can lie under the conductivity mass where a band isn't parabolic.", "In reality an actinide's 5f bands are much changed by spin–orbit coupling and by correlation, which are left out, so the figures for any edge that is made of them are only a rough guide.", "Coordinates of k are in the reciprocal axes of the conventional cell.", "The remaining notes are on the crystal's structure and ground state.", "Where empty 5f levels set the gap, that in r²SCAN can be far narrower than a hybrid functional's, and we haven't tested it against measurement.", "With spin–orbit coupling a gap in r²SCAN is usually too narrow, so it needn't be nearer the real one than the gap without."], "caution": "Some of these results are doubtful; see the notes after them.", "structure": {"cell": {"a": 5.257, "c": 5.779}, "sites": [["Ba", "1a", 0, 0, 0], ["Al", "1d", "1/3", "2/3", 0.5], ["Np", "1f", "2/3", "1/3", 0.5], ["O", "6l", 0.0134, 0.3881, 0.6878]], "relaxed_in": "r²SCAN", "starting_structure": "a calculated one from the Alexandria database"}, "values": {"electron_mass_mₑ": 23, "electron_masses_by_direction_mₑ": {"in the ab plane": 28, "along c": 17}, "electron_density_of_states_mass_mₑ": 12, "effective_density_of_conduction_states_at_300_K_per_cm3": 1.1e+21, "conduction_bottom_at": "A", "distance_to_the_next_conduction_band_eV": 0.73, "hole_mass_mₑ": 3.9, "hole_masses_by_direction_mₑ": {"in the ab plane": 4.7, "along c": 2.9}, "hole_density_of_states_mass_mₑ": 5.3, "effective_density_of_valence_states_at_300_K_per_cm3": 3.1e+20, "valence_top_at": "Γ", "distance_to_the_next_valence_band_eV": 0.02}, "ground_state": {"method": "r²SCAN", "program": "dft", "energy_above_hull_meV_per_atom": 142, "magnetic_order": "none"}, "notes_on_the_results": {"notes": ["With spin–orbit coupling the valence top is at a point near k = (0.33, 0.33, 0.09), so the holes' masses may differ from these.", "The gap of these bands, 1.29 eV, is well under HSE06's with spin–orbit coupling, 2.59, so their edges may be other states than the real ones, or have other shapes."], "on_the_method": {"known_error": "We have no test on bands as narrow as its electrons' and holes', whose masses depend strongly on the functional, and whose real carriers often hop as small polarons."}}, "run_times": {"this_property": ["r²SCAN single point with band energies (9 atoms, 81 k-points, bands at 55 k-points): 22 s on 4 vCPUs (Intel Xeon).", "r²SCAN single point with band energies, 3 runs (9 atoms, 81 k-points): from 15 s to 22 s (both of those: bands at 320 k-points) on 16 vCPUs (Intel Xeon), summing to 53 s.", "BoltzTraP2, band interpolation and Boltzmann transport (9 atoms, 3 bands, 226 irreducible k-points): 2 s on 4 vCPUs (AMD EPYC).", "Together these used 16 vCPU-minutes."]}}